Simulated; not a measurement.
{"formula": "C10H8Cl2O3", "space_group": "Cc", "property": "relaxed structure and formation energy", "method": {"name": "r²SCAN+rVV10", "program": "dft", "known_error": "On molecular and organic crystals with hydrogen in our tests, none with a Hubbard U, it put 14 formation energies 0.1 eV per atom below their measured enthalpies, and made volumes 5% too small, on average. Its competing phases and elements may have used any of our builds. Put on one zero, their energies agreed within 0.13 meV per atom in nine of ten, but about one magnetic run in fifty ended in another state."}, "notes": ["The hull is built from a list of measured and predicted phases of these elements, in the same method. Most of those were relaxed by a learned potential and then loosely by DFT, which in a few left the potential's cell as it was.", "The formation energy leaves out zero-point energy, which matters with so much hydrogen.", "The cohesive energy is relative to free atoms, and not to free molecules.", "An organic compound can lie far above the hull and still keep, since its bonds change only over high barriers.", "The groups are judged by their atoms' distances, and leave out bonds to metals.", "A label such as C1 counts that element's sites, in the structure's order.", "The formation energy is relative to graphite, H₂ molecules, O₂ molecules and Cl₂ molecules.", "Our list of phases has no other structure of this formula, so none was compared.", "In a crystal of molecules, the gap in r²SCAN+rVV10 was typically 35 to 45% narrower than by G₀W₀ in our tests."], "structure": {"cell": {"a": 15.704, "b": 3.646, "c": 17.952, "beta": 108.72}, "sites": [["C", "4a", 0, 0.0231, 0], ["C", "4a", 0.0381, 0.0786, 0.9413], ["C", "4a", 0.0521, 0.0928, 0.0773], ["C", "4a", 0.1272, 0.1954, 0.9576], ["C", "4a", 0.1399, 0.2165, 0.0963], ["C", "4a", 0.1613, 0.2441, 0.891], ["C", "4a", 0.1768, 0.2649, 0.0364], ["C", "4a", 0.2446, 0.138, 0.8907], ["C", "4a", 0.2697, 0.1976, 0.8217], ["C", "4a", 0.3798, 0.1415, 0.7597], ["H", "4a", -0.0013, 0.025, 0.8808], ["H", "4a", 0.1317, 0.4056, 0.7868], ["H", "4a", 0.1787, 0.2801, 0.1564], ["H", "4a", 0.2907, 0.0032, 0.941], ["H", "4a", 0.3342, -0.006, 0.2082], ["H", "4a", 0.3795, 0.4342, 0.7478], ["H", "4a", 0.4475, 0.0315, 0.7746], ["H", "4a", 0.4315, 0.4263, 0.986], ["O", "4a", 0.1014, 0.3924, 0.8282], ["O", "4a", 0.2212, 0.3486, 0.761], ["O", "4a", 0.3523, 0.0771, 0.8278], ["Cl", "4a", 0.0078, 0.0263, 0.153], ["Cl", "4a", 0.286, 0.4311, 0.0646]], "relaxed_in": "r²SCAN+rVV10", "before_relaxation": {"source": "a measured one from the Crystallography Open Database", "space_group": "Cc", "cell": {"a": 15.889, "b": 3.824, "c": 18.204, "beta": 108.18}, "sites": [["C", "4a", 0, 0.0398, 0], ["C", "4a", 0.0367, 0.0825, 0.9418], ["C", "4a", 0.0494, 0.1238, 0.0745], ["C", "4a", 0.1237, 0.2042, 0.9557], ["C", "4a", 0.1346, 0.2474, 0.0914], ["C", "4a", 0.1571, 0.2431, 0.8892], ["C", "4a", 0.1711, 0.2839, 0.0323], ["C", "4a", 0.2379, 0.1436, 0.8876], ["C", "4a", 0.2628, 0.1887, 0.8183], ["C", "4a", 0.3727, 0.1063, 0.7582], ["H", "4a", 0.0029, 0.0291, 0.8914], ["H", "4a", 0.1163, 0.388, 0.7914], ["H", "4a", 0.1671, 0.3056, 0.1419], ["H", "4a", 0.2779, 0.0452, 0.9313], ["H", "4a", 0.3318, 0.0126, 0.2153], ["H", "4a", 0.3746, 0.3499, 0.746], ["H", "4a", 0.4307, 0.0066, 0.7683], ["H", "4a", 0.4425, 0.4553, 0.9893], ["O", "4a", 0.0968, 0.3827, 0.8281], ["O", "4a", 0.2164, 0.3224, 0.7593], ["O", "4a", 0.3443, 0.069, 0.8257], ["Cl", "4a", 0.0047, 0.0751, 0.1498], ["Cl", "4a", 0.2784, 0.4494, 0.0581]]}}, "values": {"formation_energy_eV_per_atom": -0.303, "energy_above_hull_meV_per_atom": 261, "cohesive_energy_eV_per_atom": 4.95, "band_gap_eV": 2.98, "gap_is_direct": false, "least_direct_gap_eV": 3.3, "density_g_per_cm3": 1.69, "volume_Å3_per_atom": 10.58, "magnetic_order": "none", "covalent_groups_of_non_metals_per_formula_unit": {"C10H8Cl2O3": 1}, "dimensions_of_bonding": 0, "is_polar": true, "nearest_neighbours_Å": {"H–O": 1.0, "C–H": 1.08, "C–O": 1.24, "C–C": 1.37, "C–Cl": 1.73}, "neighbours": {"C1, C2, C5 and C8": "1 H at 1.08 Å and 2 C at 1.37 to 1.43 Å (C–C–C 118 to 122°)", "C3 and C7": "2 C at 1.39 to 1.40 Å (122° apart) and 1 Cl at 1.73 Å", "C4": "3 C (2 at 1.40 and 1 at 1.47 Å)", "C6": "1 O at 1.33 Å and 2 C at 1.37 and 1.47 Å", "C9": "2 O at 1.24 and 1.34 Å and 1 C at 1.43 Å", "C10": "3 H at 1.09 Å and 1 O at 1.44 Å", "H1, H3, H4, H5, H6, H7 and H8": "1 C at 1.08 to 1.09 Å", "H2": "1 O at 1.00 Å, facing 1 O at 1.63 Å (O–H···O 150°)", "O1": "1 H at 1.00 Å and 1 C at 1.33 Å", "O2": "1 C at 1.24 Å", "O3": "2 C at 1.34 and 1.44 Å (115° apart)", "Cl1 and Cl2": "1 C at 1.73 Å"}, "lowest_mixture_of_other_formulas": [{"formula": "C", "share_of_atoms": 0.435}, {"formula": "(H3O)Cl", "space_group": "R3m", "share_of_atoms": 0.326, "formation_energy_eV_per_atom": -0.969, "structure_is_from": "the Materials Project"}, {"formula": "(H3O)Cl·2H2O", "space_group": "Cc", "share_of_atoms": 0.239, "formation_energy_eV_per_atom": -1.036, "structure_is_from": "the Materials Project"}], "energy_above_that_mixture_meV_per_atom": 261}, "measured": ["Measured at 294 K: a = 15.889 Å, b = 3.824 Å, c = 18.204 Å and β = 108.18° (Xu et al., Acta Crystallographica E, 2012; COD 2233246). The relaxed volume is 7.4% smaller. In the measured cell, the relaxed fractional coordinates put every atom but H within 0.19 Å of its measured place, and every H within 0.33 Å. A measured place of H is often rough, above all where it was found with X-rays, which hardly see H and put it too near the atom that it is bonded to.", "Measured: volume 11.42 Å³/atom (294 K, diffraction)."], "notes_on_the_results": {"notes": ["DFT reaches this structure both by itself and after a learned potential has taken the relaxation's first steps. No distortion of lower symmetry was looked for, except any that an order of spins or orbitals brings, so the crystal may be unstable against one.", "Its volume ends 7% smaller than in the measured structure from which it began. The calculation leaves out thermal and zero-point expansion.", "The strongest bonds, judged by their lengths, form separate C₁₀H₈O₃Cl₂ groups, and the shortest contact between those is H–O at 2.24 Å. Between atoms other than H it is C–O at 3.23 Å.", "No moments survive from a start with parallel spins.", "The band gap is indirect, from the zone-boundary point k = (1, 0, 0) to the zone-boundary point k = (0.5, 0.5, 0). The least direct gap lies at Γ. Here k is in the reciprocal axes of the conventional cell."]}, "run_times": {"relaxation_and_ground_state": ["The learned potential PET-MAD, first guess at the structure, which DFT may not use (46 atoms): 38 s on 4 vCPUs (Intel Xeon).", "r²SCAN+rVV10 single point, 2 runs (46 atoms, 24 k-points, spin-polarised): 10 to 18 s each on 16 vCPUs.", "r²SCAN+rVV10 relaxation, 4 runs (46 atoms): from 11 s (40 k-points, 2 steps) to 28 s (24 k-points, 14 steps) on 16 vCPUs (AMD EPYC), summing to 72 s.", "r²SCAN+rVV10 single point with band energies, 2 runs (46 atoms, 40 k-points): 20 s (bands at 32 k-points) and 26 s (bands at 61 k-points) on 16 vCPUs (AMD EPYC).", "Together these used 41 vCPU-minutes."]}}